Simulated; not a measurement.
{"formula": "Ge0.938Rh0.062Se", "space_group": "Pnma", "property": "random alloy", "of": {"alloy": "Ge1-xRhxSe", "x": 0.062}, "method": {"name": "r²SCAN+rVV10 on a special quasirandom cell of 64 atoms, at 0 K and without the entropy of mixing; the gap is HSE06's without spin–orbit coupling, from that cell's highest filled level to its lowest empty one", "program": "The DFT code, and icet 4.0 for the arrangement", "known_error": "We have no test on such alloys, and in our tests on seven alloys with a gap and no moments, whose interaction parameters were between 0 and 0.25 eV, those lay 0.03 eV from measured or fitted values on average, usually above."}, "notes": ["In our tests two codes' mixing energies differed by up to 1.3 meV per atom, which here would be 0.04 eV in the interaction parameter.", "Without a U, r²SCAN's gap in a compound with moments on an open d shell can be several times too narrow, or missing.", "Spin–orbit coupling is left out, though it is strong on Rh, and can change or remove the moments, and with them the order and any gap.", "The cell holds only 2 Rh atoms, so it is a rough stand-in for a random alloy.", "The distances are means over each shared site's 3 nearest atoms in the structure that is given, and leave out any bond that the cell has formed since.", "The formation energy is relative to diamond Ge, fcc Rh and trigonal Se."], "caution": "Some of these results are doubtful; see the notes after them.", "values": {"band_gap_eV": null, "mixing_energy_meV_per_atom": 25.6, "interaction_parameter_eV_per_shared_site": 0.875, "formation_energy_eV_per_atom": -0.193, "net_spin_moment_μB_per_atom": 0.03, "mean_sizes_of_spin_moments_in_atomic_spheres_μB": {"Rh": 0.46}, "density_g_per_cm3": 5.56, "volume_Å3_per_atom": 22.94, "volume_above_vegards_law_percent": -1.4, "mean_lengths_of_the_given_structures_bonds_Å": {"Ge–Se": 2.55, "Rh–Se": 2.59}}, "structure": {"cell": {"a": 10.532, "b": 3.754, "c": 4.641}, "sites": [[{"Ge": 0.938, "Rh": 0.062}, "4c", 0.114, 0.25, 0.1214], ["Se", "4c", 0.3485, 0.25, 0.979]], "relaxed_in": "r²SCAN+rVV10", "starting_structure": "one between the relaxed GeSe and RhSe, both begun in the structure of GeSe, which is a measured one from the Crystallography Open Database"}, "ground_state": {"method": "r²SCAN+rVV10", "program": "dft", "energy_above_hull_meV_per_atom": 94}, "notes_on_the_results": {"notes": ["The cell didn't keep the structure that is given, since its layers have bonded to each other (one Rh–Se contact between them has closed from 3.36 to 2.47 Å), so its values are those of a distorted form.", "Its gap in HSE06 has no value. By the plan of the DFT code, the quick way to the hybrid's levels needs more memory than this cell's run had here, and no run with more gave a result. Another build or program may need far less.", "RhSe keeps this space group, but differs much from GeSe in its atoms' places or its cell's shape, and the mixing energy and Vegard's law are taken from that form.", "Among measured and predicted phases the hull is of GeSe (R-3m), Rh2Ge3Se3 (R-3) and GeSe2 (I-42d), and lies 68 meV per atom below those end members.", "Neither end member was found to have moments, and the cell was started with parallel spins on Rh. Another cell, which was started without spin, gave a mixing energy of 26.4 meV per atom, at x = 0.0625. No other start was tried, so a lower state may exist.", "The structure is the supercell's average, in GeSe's symmetry, and the atoms lie up to 0.85 Å from its sites. A learned potential took the relaxation's first steps, and DFT finished it.", "The GeSe on the hull lies 29 meV per atom below a measured form, which is in space group Pnma (COD 1528768)."]}, "run_times": {"this_property": ["r²SCAN+rVV10 single point (8 atoms, 50 k-points, spin-polarised): 8 s on 4 vCPUs (AMD EPYC 9R45).", "r²SCAN+rVV10 relaxation, 2 runs (8 atoms, 9 steps): 18 s (50 k-points) and 29 s (210 k-points) on 4 vCPUs.", "r²SCAN+rVV10 single point with band energies, 2 runs (8 atoms, 60 k-points): 6 s (bands at 11 k-points) and 15 s (bands at 84 k-points) on 4 vCPUs (Intel Xeon).", "The learned potential PET-MAD, first guess at the structure, which DFT may not use (8 atoms): 13 s on 4 vCPUs (Intel Xeon).", "r²SCAN+rVV10 single point, 6 runs (8 atoms): from 15 s (216 k-points, spin-polarised, light settings) to 40 s (576 k-points) on 4 vCPUs (Intel Xeon), summing to 2.3 min.", "r²SCAN+rVV10 single point, 4 runs: from 10 s (8 atoms, 768 k-points) to 21 min (64 atoms, 96 k-points, spin-polarised) on 16 vCPUs, summing to 25 min.", "r²SCAN+rVV10 relaxation, 7 runs: from 10 s (8 atoms, 240 k-points, spin-polarised, 9 steps) to 20 min (64 atoms, 36 k-points, spin-polarised, 5 steps) on 16 vCPUs, summing to 35 min.", "r²SCAN+rVV10 relaxation (8 atoms, 108 k-points, 3 steps): 21 s on 4 vCPUs (Intel Xeon).", "r²SCAN+rVV10 single point with band energies, 5 runs: from 7 s (8 atoms, 320 k-points, bands at 290 k-points) to 48 min (64 atoms, 96 k-points, bands at 79 k-points, spin-polarised) on 16 vCPUs, summing to 2.2 h.", "The learned potential PET-OMat, relaxations of the shaken end members, with the choice of their supercell (64 atoms): 22 s on 4 vCPUs (Intel Xeon).", "icet and the learned potential PET-OMat, search for a special quasirandom structure, and its relaxation to start DFT from (64 atoms): 38 s on 4 vCPUs (Intel Xeon).", "r²SCAN+rVV10 relaxation, unconverged (64 atoms, 36 k-points, spin-polarised, 6 steps): 27 min on 16 vCPUs (Intel Xeon).", "The DFT code, check of an input that wasn't run, unfinished: 22 s on 32 vCPUs (Intel Xeon).", "Together these used 59 vCPU-hours.", "Its runs, timed or not, include those on its pure end members."]}}